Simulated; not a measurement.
{"step": "Rh(PF3)3* → Rh(PF3)2* + PF3*", "face": "MnP-type RhSi(011)", "about": "Part of a network of reactions for the thermal atomic layer deposition of RhSi on itself. The slab was cut from the crystal at rev-vdW-DF2's lattice (a = 5.570, b = 3.107, c = 6.393 Å), and is 7.0 Å thick, with its lowest 50% of atoms held and Si outermost. In rev-vdW-DF2 it had the lowest surface energy of 38 endings of 9 low-index faces that aren't polar, each in its smallest cell, at chemical potentials midway between those of the film's equilibria with its two neighbouring solids. In rev-vdW-DF2's tests of this slab with Cl, CO and an adatom, a finer k-mesh than the energies' moved an energy of adsorption by up to 0.02 eV (1.2%), and more held layers by 0.05 eV (3.8%), where the percentages are of those energies' mean size. The film is taken to be this form of the crystal, though it may grow in another, or be amorphous.", "method": "Plane-wave PAW DFT in our DFT code. rev-vdW-DF2 made the structures and vibrations, from starts that learned potentials proposed, and r²SCAN+rVV10, optB88-vdW and RPBE are single points on those structures. optB88-vdW is close kin to rev-vdW-DF2, so their agreement shows little, and RPBE has no dispersion, so it binds large fragments too weakly. A star marks what is adsorbed. Each fragment is alone in its cell on a clean face, where a film that grows is crowded and rough. Energies are electronic, with no zero-point energy unless they say so. The slab is Rh48Si48, with its lowest 48 atoms held, in a cell of 1.58 nm² by 25 Å, with a dipole correction. Its k-mesh is 2×2 shifted for structures and 2×2 shifted for energies, which are extrapolated from a Gaussian smearing of 0.2 eV. Each energy had a search for lower electronic states. rev-vdW-DF2's also tested for a magnet, and the other methods have spin only where it found one. Wavenumbers are with the slab held still, so by the reduced mass the stretch of a bond to one of its atoms is too low, by up to about half where that atom is much the lighter. Reactants and products are each at their lowest found, and apart, from runs that aren't among those timed here. Atoms count as bonded within 1.22 times the sum of their covalent radii plus 0.1 Å, and hollows of different stacking aren't told apart.", "search": "The learned potential PET-MAD began 18 scans and 40 guesses with the bonds half made, and refined the lowest, which it also tried at 24 other places. Another learned potential climbed from 32 copies of the lowest tops. DFT tried 3 of the lowest paths, and a lower one may exist. Moves between sites and conformers are taken to be faster than the step. One calculator jumped between all these structures, which is the likely cause of any warning on its trajectory's energy.", "known_errors": ["Against 15 barriers of small molecules on Ru, Rh, Ir and NiAl, derived from measurements (three are those of functionals that match molecular beams, one of them RPBE), the mean absolute error was 0.41 eV (46% of the mean size) in rev-vdW-DF2, 0.50 (55%) in r²SCAN+rVV10, 0.35 (39%) in optB88-vdW and 0.16 (18%) in RPBE. On average rev-vdW-DF2 put the 7 from the gas 0.56 eV (77%) too low, the 5 splittings on the surface 0.29 eV (31%) too low and the 3 recombinations 0.28 eV (22%) too high. In rev-vdW-DF2, 29 differences between them of over 0.2 eV (0.87 on average) were 58% off, and 86% had the right sign. So rev-vdW-DF2 missed our pass mark (0.2 eV and 25%, with differences under 50% off and 85% right in sign). RPBE met it. Trends between faces are barely tested. No measured case had a halogen, a precursor or a large ligand, or was on Mo or a silicide.", "In all 26 whole reactions that were checked against tabulated enthalpies (of metal halides, carbonyls and RuO₄), all four methods put the way from the gaseous precursor to the film too far uphill, by a mean 1.6 to 1.9 eV a molecule (47% to 57% of the mean size). Their spread doesn't show this error, and how it's shared among the steps is unknown.", "A random 162 steps were searched again on PET-MAD alone, about three times as hard and from another seed. In rev-vdW-DF2 its top was over 0.1 eV lower (about 14% of a typical barrier) in 24, and that much higher in 11. Only 10 of the lower ones were converged saddles that lead to the products, and those were at most 0.5 eV lower.", "As a test of the program alone, VASP made r²SCAN+rVV10 single points on the same structures for 1099 steps of smaller fragments without spin. Its barriers differed from our DFT code's by a mean 0.004 eV (0.6% of their mean size), and by at most 0.03."], "outcome": "The top is a saddle that was converged on DFT's forces, with a negative curvature along its mode. DFT relaxations from its two sides gave the structures before and after it. Those could stop at 0.05 eV/Å, so either may be a shelf and no true minimum.", "top_above_the_reactants_eV": {"rev-vdW-DF2": 0.69, "r²SCAN+rVV10": 0.75, "optB88-vdW": 0.7, "RPBE": 0.87, "range": "0.18 eV, 24% of their mean size (0.06 eV without RPBE)"}, "reaction_energy_eV": {"rev-vdW-DF2": -0.4, "r²SCAN+rVV10": -0.34, "optB88-vdW": -0.36, "RPBE": -0.13, "range": "0.27 eV, 88% of their mean size (0.06 eV without RPBE)", "signs": "agree"}, "rates": {"about": "By transition-state theory, at kT/h over the highest in free energy of the top and the two sides, with no tunnelling, diffusion or count of equivalent paths. Where two fragments meet, a constant is per site, and is to be multiplied by both coverages. The adsorbate's atoms vibrate harmonically on a rigid slab, with imaginary modes and those under 50 cm⁻¹ raised to that, which understates the entropy of what is loosely bound.", "°C": [200, 300, 400], "forward": {"rev-vdW-DF2_zero_point_change_to_the_top_eV": -0.02, "rev-vdW-DF2_prefactor_over_the_top_at_300_°C_per_s": "1.3e+12", "log10_rate_constant_per_s": {"rev-vdW-DF2": [5.0, 6.3, 7.2], "r²SCAN+rVV10": [4.3, 5.7, 6.7], "optB88-vdW": [4.9, 6.2, 7.1], "RPBE": [3.1, 4.7, 5.8], "range": [1.9, 1.6, 1.4], "range_without_RPBE": [0.7, 0.6, 0.5]}}, "backward": {"rev-vdW-DF2_zero_point_change_to_the_top_eV": -0.02, "rev-vdW-DF2_prefactor_over_the_top_at_300_°C_per_s": "2.0e+12", "log10_rate_constant_per_s": {"rev-vdW-DF2": [0.9, 2.9, 4.3], "r²SCAN+rVV10": [0.9, 2.9, 4.3], "optB88-vdW": [1.3, 3.2, 4.6], "RPBE": [2.0, 3.8, 5.1], "range": [1.1, 0.9, 0.8], "range_without_RPBE": [0.4, 0.3, 0.3]}}}, "in_rev-vdW-DF2": {"apart": {"Rh(PF3)3*": "Rh to 2 Rh and 2 Si", "Rh(PF3)2*": "Rh to 4 Rh and 2 Si", "PF3*": "P to 1 Rh"}, "along_the_path": {"before": {"eV_against_the_top_on_the_structures_mesh": -0.34, "parting_Rh1–P11_Å": 2.61, "bonded": "Rh to 2 Rh and 2 Si; P to 1 Rh"}, "top": {"eV_against_the_top_on_the_structures_mesh": 0.0, "parting_Rh1–P11_Å": 3.5, "bonded": "Rh to 2 Rh and 2 Si; P to 2 Rh"}, "after": {"eV_against_the_top_on_the_structures_mesh": -0.32, "parting_Rh1–P11_Å": 4.01, "bonded": "Rh to 2 Rh and 2 Si; P to 1 Rh"}}, "at_the_top": {"bonds_to_the_slab_Å": {"Rh1–Si(s)": [2.45, 2.47], "Rh1–Rh(s)": [2.83, 2.95], "P11–Rh(s)": [2.39, 2.44]}, "own_bonds_Å": {"Rh1–P3": 2.19, "F2–P3": 1.58, "P3–F4": 1.58, "P3–F5": 1.59, "Rh1–P7": 2.21, "F6–P7": 1.58, "P7–F8": 1.58, "P7–F9": 1.58, "F10–P11": 1.62, "P11–F12": 1.63, "P11–F13": 1.58}, "bader_charge_e": -0.41, "bader_charges_e": {"Rh1": -0.27, "F2": -0.8, "P3": 2.39, "F4": -0.79, "F5": -0.81, "F6": -0.8, "P7": 2.39, "F8": -0.79, "F9": -0.8, "F10": -0.79, "P11": 2.27, "F12": -0.8, "F13": -0.8}, "work_function_eV": {"clean": 4.84, "with_it": 5.32}, "d_band_centre_of_the_bonded_atoms_when_clean_eV": -2.06, "largest_move_of_a_slab_atom_Å": 0.2, "wavenumbers_cm-1": "37i 15 26 30 35 44 52 69 82 87 91 128 154 168 170 180 199 203 204 255 280 310 339 346 349 359 374 478 482 491 662 705 782 793 798 806 809 820 850", "structure_Å": "Rh1 0.00 0.00 1.78; F2 -0.84 -2.82 3.33; P3 0.34 -1.85 2.92; F4 1.00 -1.73 4.35; F5 1.33 -2.94 2.34; F6 2.55 1.73 2.87; P7 1.01 1.45 3.11; F8 1.09 1.12 4.65; F9 0.54 2.96 3.26; F10 -2.69 0.55 2.53; P11 -3.04 1.70 1.45; F12 -4.48 1.89 2.20; F13 -2.27 2.87 2.18; Rh(s) 0.76 -0.28 -0.93; Rh(s) -1.87 0.70 -0.38; Si(s) -1.09 -1.52 0.20; Si(s) 0.24 1.84 0.15; Rh(s) -3.84 2.63 -0.66"}}, "run_times": ["a search for a fragment's poses with the learned potential PET-MAD (109 atoms): 846 s on 16 vCPUs (AMD EPYC).", "a search for a step's saddles with the learned potential PET-MAD (109 atoms): 2,550 s on 16 vCPUs (Intel Xeon).", "rev-vdW-DF2 search for a saddle and its ends in our DFT code, with the learned potential PET-MAD choosing the steps, 2 runs (109 atoms): 1,041 to 1,071 s each on 16 vCPUs (AMD EPYC).", "rev-vdW-DF2 relaxation of a slab in our DFT code (96 atoms): 34 s on 16 vCPUs (AMD EPYC).", "rev-vdW-DF2 single point on a slab in our DFT code, with a search for lower electronic states, 3 runs (96 to 109 atoms): 30 to 258 s each on 16 vCPUs (AMD EPYC).", "r²SCAN+rVV10 single point on a slab in our DFT code, with a search for lower electronic states, 2 runs (96 to 109 atoms): 138 to 190 s each on 16 vCPUs (AMD EPYC).", "optB88-vdW single point on a slab in our DFT code, with a search for lower electronic states, 2 runs (96 to 109 atoms): 26 to 94 s each on 16 vCPUs (AMD EPYC, Intel Xeon).", "RPBE single point on a slab in our DFT code, with a search for lower electronic states, 2 runs (96 to 109 atoms): 19 to 29 s each on 16 vCPUs (AMD EPYC).", "searches for saddles and their ends with a learned potential, and not DFT (109 atoms): 11 s on one shared H100.", "rev-vdW-DF2 force constants of an adsorbate by finite differences in our DFT code, 3 runs (109 atoms): 496 to 888 s each on 16 vCPUs (AMD EPYC)."]}